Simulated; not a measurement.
{"formula": "LiMnScCl6", "space_group": "P-31c", "property": "altermagnetism and spin splitting", "method": {"name": "r²SCAN+U (U = 1.7 eV on Mn)", "program": "dft", "known_error": "Its classing of a given order agreed with a second analysis for all 137 antiferromagnets in our tests, and r²SCAN overstated the largest splitting by 40% in the one metal that we set against photoemission (Yang et al., arXiv:2405.12575)."}, "notes": ["These values belong to the calculated collinear order, which may well not be the real one, and another order would have others.", "In the calculated order, spins are opposed in all of the Mn–Mn pairs at 5.73 Å and in none at 6.29 Å. The real crystal's pattern can be another.", "The remaining notes are on the crystal's structure and ground state.", "In our tests on five chlorides and bromides, the gap in r²SCAN with a U was up to 1.5 eV too narrow.", "r²SCAN+U can choose the wrong magnetic order, or give one to a crystal that really has none."], "caution": "Some of these results are doubtful; see the notes after them.", "structure": {"cell": {"a": 6.285, "c": 11.455}, "sites": [["Li", "2c", "1/3", "2/3", 0.25], ["Mn", "2b", 0, 0, 0], ["Sc", "2d", "2/3", "1/3", 0.25], ["Cl", "12i", 0.0062, 0.3407, 0.6263]], "relaxed_in": "r²SCAN+U (U = 1.7 eV on Mn)", "starting_structure": "a calculated one from the Alexandria database"}, "values": {"is_altermagnet": true, "largest_spin_moment_within_a_sphere_μB": 4.53, "wave_type": "g", "mean_splitting_in_the_top_1_eV_of_filled_states_eV": 0.013, "mean_splitting_in_the_bottom_1_eV_of_empty_states_eV": 0.009, "largest_splitting_in_those_filled_states_eV": 0.079, "is_clearly_below_other_sorts_of_order": false, "best_other_order_less_best_altermagnet_meV_per_magnetic_atom": 0.3}, "ground_state": {"method": "r²SCAN+U", "program": "dft", "energy_above_hull_meV_per_atom": 30, "magnetic_order": "antiferromagnetic"}, "notes_on_the_results": {"notes": ["It is an altermagnet, of g-wave type. No translation or inversion takes one spin's atoms to the other's, but a twofold rotation does. So the two spins' bands are split, with a sign that changes across four surfaces through Γ. Of the orders that were searched, the best that isn't an altermagnet lies within 0.5 meV per Mn of it, which is too close to rank. That compares the best order of each sort on the structure and k-points of the search's rougher runs, and so leaves out what each gains by relaxing. An order that alternates from cell to cell is no altermagnet. For each of the 3 distinct ways to double the cell, the one that is most like this order was also run, with no atom moved from this order's own relaxed structure. The lowest of those, which alternates across the (101) planes, lies within 0.5 meV per Mn of it, which is too close to rank. The energy that is given for the best other order counts the lowest of the doubled cells too.", "The splittings leave out spin–orbit coupling, and are between each band and the same band of the other spin at its k-point. A mean splitting is over a mesh of 251 k-points that is skewed to keep off the planes where symmetry allows no splitting. The largest splitting found in the top 1 eV of the filled states is 0.079 eV, between −0.12 and −0.05 eV from the valence top, at a point near k = (0.37, −0.09, 0.12). Bands are paired in order of energy, which understates a splitting where they cross. Here k is in the reciprocal axes of the conventional cell."]}, "run_times": {"this_property": ["r²SCAN+U single point with band energies (18 atoms, 144 k-points, bands at 125 k-points, spin-polarised): 30 s on 16 vCPUs (AMD EPYC).", "r²SCAN+U single point, 4 runs (spin-polarised): from 14 s (18 atoms, 96 k-points) to 61 s (36 atoms, 48 k-points) on 16 vCPUs (Intel Xeon), summing to 2.0 min.", "Together these used 40 vCPU-minutes."]}}